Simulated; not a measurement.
{"formula": "MnAu6Sn", "space_group": "C2/m", "property": "Mössbauer parameters", "of": {"nucleus": "197Au"}, "method": {"name": "r²SCAN", "program": "dft", "known_error": "Those of linear gold(I) were 11 to 38% too small, and those of square-planar gold(III) up to 1.9 mm/s off, most of all where the measured one is near zero. These runs use the DFT code's usual PAW data, as the ground state did."}, "notes": ["The hyperfine field rests on the calculated magnetic order, leaves out its orbital and dipolar parts, which can be as large, and isn't given as a value. It has hardly been tested at this nucleus, and may be several times off.", "Spin–orbit coupling is left out, which can move the gradients at and beside Au and Sn. In our tests it moved some heavy elements' by next to nothing, and Bi's in Bi₂Se₃ by over half.", "The gradients are those of the magnetic state, whose order, uneven filling of the orbitals or slight distortion can give a site a gradient or an asymmetry that the structure's symmetry forbids.", "Where the asymmetry is near 1, the signs and Vzz's axis say little.", "The remaining notes are on the crystal's structure and ground state.", "A non-collinear magnetic order, of which none was calculated, may be lower.", "r²SCAN can give a metal moments that are too large, or that the real one lacks, and can choose the wrong order."], "structure": {"cell": {"a": 9.391, "b": 4.113, "c": 8.25, "beta": 115.58}, "sites": [["Mn", "2a", 0, 0, 0], ["Au", "4i", 0.2408, 0, 0.363], ["Au", "4i", 0.2588, 0, 0.8842], ["Au", "4i", 0.5018, 0, 0.7572], ["Sn", "2c", 0, 0, 0.5]], "relaxed_in": "r²SCAN", "starting_structure": "a calculated one from the Alexandria database"}, "values": {"sites": {"Au1": {"isomer_shift_mm_per_s": null, "quadrupole_splitting_mm_per_s": 0.39, "Vzz_1e21_V_per_m2": 3.28, "asymmetry": 0.82, "Vzz_axis": "at 35° to its shortest bond (to Mn)", "contact_hyperfine_field_T": null}, "Au2": {"isomer_shift_mm_per_s": null, "quadrupole_splitting_mm_per_s": 0.42, "Vzz_1e21_V_per_m2": 3.88, "asymmetry": 0.4, "Vzz_axis": "at 29° to its shortest bond (to Au)", "contact_hyperfine_field_T": null}, "Au3": {"isomer_shift_mm_per_s": null, "quadrupole_splitting_mm_per_s": -1.06, "Vzz_1e21_V_per_m2": -9.9, "asymmetry": 0.23, "Vzz_axis": "at 47° to its shortest bond (to Au)", "contact_hyperfine_field_T": null}}}, "ground_state": {"method": "r²SCAN", "program": "dft", "energy_above_hull_meV_per_atom": 47, "magnetic_order": "ferromagnetic"}, "notes_on_the_results": {"notes": ["The parameters are for atoms at rest. Velocities are for the γ ray of 77.3 keV. The splitting has the sign of eQVzz, for the ground level's tabulated quadrupole moment Q of +547 mb (Stone, IAEA, INDC(NDS)-0833, 2021). A site's number counts its element's sites in the structure's order.", "At Au1 the isomer shift comes out as +0.55 mm/s.", "At Au1 the calculation gives a contact hyperfine field of −32.8 T, counted as positive along the crystal's net spin moment.", "At Au2 the isomer shift comes out as +0.47 mm/s.", "At Au2 the calculation gives a contact hyperfine field of −69.0 T, counted as positive along the crystal's net spin moment.", "At Au3 the isomer shift comes out as +0.67 mm/s.", "At Au3 the calculation gives a contact hyperfine field of −58.8 T, counted as positive along the crystal's net spin moment.", "By Löwdin's projections in the DFT code, Au1's d orbitals hold 9.73 electrons, and dxy + dx²−y² − (dxz + dyz)/2 − dz² is +0.01, with z along the axis of Vzz; Au2's d orbitals hold 9.74 electrons, and dxy + dx²−y² − (dxz + dyz)/2 − dz² is 0.00, with z along the axis of Vzz; Au3's d orbitals hold 9.74 electrons, and dxy + dx²−y² − (dxz + dyz)/2 − dz² is −0.02, with z along the axis of Vzz. These counts move charge from anions to cations, so they compare only between sites with like neighbours, and to about 0.03 electron. A positive imbalance makes Vzz more positive, but uneven p orbitals, which aren't counted, often outweigh it.", "The isomer shift is against a source in Pt, from the density at the nucleus by a straight line that is fitted to the measured shifts of 12 sites. It misses those by nearly a fifth of their range, so the shift isn't given as a value."]}, "run_times": {"this_property": ["r²SCAN single point with electric field gradients, 3 runs (8 atoms, 2,880 k-points, spin-polarised): 2.2 to 3.8 min each on 16 vCPUs (Intel Xeon), summing to 9.8 min.", "r²SCAN search for the lowest filling of the orbitals with electric field gradients (8 atoms, 2,880 k-points, spin-polarised): 4.8 min on 16 vCPUs (Intel Xeon).", "r²SCAN single point with electric field gradients on a coarser k-mesh as a check, 3 runs (8 atoms, 1,344 k-points, spin-polarised): 80 s to 3.9 min each on 16 vCPUs (Intel Xeon), summing to 6.9 min.", "r²SCAN search for the lowest filling of the orbitals with electric field gradients on a coarser k-mesh as a check (8 atoms, 1,344 k-points, spin-polarised): 96 s on 16 vCPUs (Intel Xeon).", "r²SCAN single point (8 atoms, 720 k-points, spin-polarised): 35 s on 16 vCPUs (AMD EPYC).", "Together these used 6.3 vCPU-hours."]}}